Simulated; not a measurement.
{"formula": "Zr3CTe3", "space_group": "P2_1/m", "property": "optical response and colour of a metal", "method": {"name": "r²SCAN", "program": "dft", "known_error": "In our tests on 21 metals, its reflectance near 633 nm missed the measured one by 4 percentage points in the median, but by 19 to 28 in copper, TiN and AuAl₂, and in an earlier test by 38 in VN."}, "notes": ["The spectrum is that of independent particles, without local fields or spin–orbit coupling. The free electrons' damping isn't calculated, but taken as 0.1 eV. The transitions between bands are smeared by 0.1 eV, and their lifetimes, which would smooth peaks and dips, are left out.", "A reflectance is a flat surface's at normal incidence, and the colour is that of its mirror reflection in daylight. They and ε are means over polarisations. The film is free-standing and has that mean ε, and the sunlight is AM1.5G. The sphere is far smaller than the wavelength, and a value for a range is a mean over photon energy.", "The lowest plasmon is taken as the first energy at which ε₁ rises through zero with an ε₂ under 2, or under 5 if that zero is sharp. The strongest peak of energy loss can lie far higher. Over 8 eV ε₁ often grazes zero, so the plasmon can be many eV wide, and another zero could have counted. Its energy hasn't been tested against measurement."], "structure": {"cell": {"a": 8.034, "b": 3.695, "c": 11.058, "beta": 91.47}, "sites": [["Zr", "2e", 0.0897, 0.25, 0.3999], ["Zr", "2e", 0.1125, 0.25, 0.8217], ["Zr", "2e", 0.7009, 0.25, 0.3842], ["C", "2e", 0.1151, 0.25, 0.615], ["Te", "2e", 0.1466, 0.25, 0.1269], ["Te", "2e", 0.6186, 0.25, 0.632], ["Te", "2e", 0.6227, 0.25, 0.1287]], "relaxed_in": "r²SCAN", "starting_structure": "a calculated one from the Alexandria database"}, "values": {"unscreened_plasma_energy_of_free_electrons_eV": 2.04, "least_unscreened_plasma_energy_over_polarisations_eV": 0.55, "polarisation_of_plasmon_and_onset": "in the direction in which the crystal conducts best", "lowest_plasmon_eV": 17.9, "interband_onset_eV": null, "reflectance_percent": {"450 nm": 36, "550 nm": 38, "633 nm": 41, "650 nm": 41}, "permittivity_at_633_nm": {"ε1": 8.2, "ε2": 12}, "interband_ε2": {"0.5 eV": 24, "0.75 eV": 15, "1 eV": 13, "1.25 eV": 14, "1.5 eV": 14, "2 eV": 12, "3 eV": 10, "5 eV": 10}, "colour_CIELAB": {"L*": 68, "a*": 2, "b*": 2, "C*": 3}, "sunlight_absorbed_by_an_opaque_piece_percent": 56, "daylight_through_a_10_nm_film_percent": 35, "width_of_hyperbolic_range_eV": 0.0, "absorption_of_a_small_sphere_in_water_um2_per_um3": {"400 to 700 nm": 13, "700 to 1350 nm": 6.2}, "mean_interband_ε2_from_800_to_2500_nm": 15}, "ground_state": {"method": "r²SCAN", "program": "dft", "energy_above_hull_meV_per_atom": 40, "magnetic_order": "none"}, "notes_on_the_results": {"notes": ["The free electrons' plasma energy is 2.04 eV (3.3 along b, 1.1 perpendicular to the ab plane and 0.6 along a). The plasmon is given for light polarised in the direction in which the crystal conducts best. That polarisation's ε₁ first rises through zero at 1.64 eV, but with an ε₂ of 9.0 that is too damped to count as a plasmon. The lowest zero that is sharp, or has little loss, is the plasmon at 17.90 eV.", "For light polarised in the direction in which the crystal conducts best, the ε₂ of the transitions between bands is already over 1 at 0.3 eV, the lowest energy that is looked at, so no onset is given. A clear window, in which it stays under 1 just above the plasmon, is looked for only where the plasmon lies under 5 eV.", "At 633 nm, by axis, ε is 2.6 + 7.8i along b, 2.8 + 13i at 35° from c and 19 + 14i at 33° from a. Depending on the polarisation, the reflectance runs from 33 to 46%, a contrast of 13 points.", "The absorption of a small sphere of it in water has no strong, clear peak between 0.5 and 5 eV, but rises to 45 μm² per μm³ by 5 eV. The sphere's plasmon needs ε₁ near −3.5 and a small ε₂.", "From 5.29 eV to 6.70 eV, ε₁ is negative for one polarisation and positive for another, and that is the widest of several such stretches. But to count as hyperbolic it has to be larger in size than ε₂ in both, and no such range is 0.05 eV wide. Within that stretch it comes nearest at 6.01 eV, where ε is −1.7 + 7.6i along b and 1.7 + 7.9i at 30° from c."]}, "run_times": {"this_property": ["r²SCAN single point with independent-particle optics (14 atoms, 192 k-points, 96-point k-mesh for the optics, 211 bands, k·p interpolation between the k-points): 56 s on 16 vCPUs (AMD EPYC)."]}}